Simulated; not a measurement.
{"title": "C₂H₅* + H* → C₂H₆(g), at two bonded surface atoms (Ga–C₂H₅ and As–H) on GaAs(111)A-2×2", "sort": "recombinative desorption", "process": "epitaxy on GaAs from the vapour, or its doping, pretreatment or contamination", "equation": "C₂H₅* + H* → C₂H₆(g)", "surface": "GaAs(111)A-2×2: one Ga vacancy in each 2×2 unit. It is clean but for the reacting site. The site is two bonded surface atoms (Ga and As), of which the first bears C₂H₅ and the second H. In the equation, * marks a group on the surface.", "series": [{"series": "recombinative desorption, as the reaction changes (crystal: GaAs; face: (111)A-2×2; cover of the other sites: none; site: two bonded surface atoms)", "what_changes": "the reaction", "here": "C₂H₅* + H* → C₂H₆(g), at two bonded surface atoms (Ga–C₂H₅ and As–H)"}, {"series": "recombinative desorption, as the face changes (reaction: C₂H₅* + H* → C₂H₆(g); crystal: GaAs; cover of the other sites: none)", "what_changes": "the face", "here": "(111)A-2×2, at two bonded surface atoms (Ga–C₂H₅ and As–H)"}, {"series": "recombinative desorption, as the crystal changes (reaction: C₂H₅* + H* → C₂H₆(g); face: (111)A-2×2; cover of the other sites: none; site: two bonded surface atoms)", "what_changes": "the crystal", "here": "GaAs, at two bonded surface atoms (Ga–C₂H₅ and As–H)"}], "method": {"slab": "The slab has 8 atomic layers, and was built at the bulk's r²SCAN+rVV10 lattice constants. Its lowest two layers are held, as is the underside's ending of H on three dangling bonds in four. The top's reconstruction and cover were chosen, and weren't tested against others. For this record DFT relaxed all but the 33 held atoms of the slab's 110 (Ga₄₅As₄₈C₂H₁₅), in a periodic cell of 13.83 by 13.83 Å at 60° (1.66 nm²) that is 30 Å high.", "dft": "Plane-wave PAW DFT in our DFT code, with a cutoff of 510 eV (around which the plane waves fade out), a 2×2 mesh of k-points shifted from Γ by 0.5 and 0.5 of a step, Gaussian smearing of 0.02 eV and a dipole correction. Each gas is one molecule in a box, at the same cutoff. Structures were converged on r²SCAN+rVV10's own forces, to 0.03 eV/Å unless a doubt says otherwise, by our optimiser, in which a learned potential only chooses the next point. Each energy is then a single point with a search for lower electronic states, magnetic ones included. The values in HSE06-D3(BJ), rev-vdW-DF2, RPBE and ωB97M-V are such single points on r²SCAN+rVV10's structures, and not those methods' own minima or saddles. RPBE has no dispersion term, so can put a state that dispersion binds, as it does a large adsorbed molecule, far too high.", "search": "Paths were searched with the potential PET-MAD (PET-MAD-S 1.6, learned from r²SCAN without spin), with D3(BJ) added. From 1 choice of reacting atoms it relaxed 112 poses with the bonds half made, tried to climb from 16 of them to saddles, and drove the bonds from 10 other starts, and found 8 paths, repeats included. 2 of the lowest paths were then tried in DFT. The record gives one that runs downhill from the gas if there is one, and otherwise the lowest, preferring those without side reactions. Each saddle has a negative curvature in DFT, and was followed down on both sides. A lower path, or another reaction altogether, may exist.", "zero_point_terms": "They are harmonic, from the vibrations of 14 atoms at and around the reacting bonds, with all the others held. Each is for r²SCAN+rVV10's own states, and needn't suit a method whose value is between others.", "warnings": "The optimiser's points go through the program's interface for dynamics, which can warn of a trajectory's energy whenever the search jumps to an unrelated structure. A real change of electronic state at a given structure shows against its single point, and is then listed as a doubt."}, "known_errors": ["This sort of step missed our check against measurements. Against 6 measured barriers to the desorption of H₂ from Si, Ge and diamond, and of HCl and HBr from Ge, with zero-point terms added and the lowest of our mechanisms for each, r²SCAN+rVV10 was off by 0.33 eV on average (15% of their mean size), and too high in 4. On the same structures the error was 0.34 eV (15%) in HSE06-D3(BJ), 0.43 eV (19%) in rev-vdW-DF2, 0.49 eV (21%) in RPBE. Of 8 differences over 0.3 eV between those cases, r²SCAN+rVV10 had the right sign in 8, and was off by 0.63 eV (39%) on average. Most of the references rest on desorption peaks with an assumed prefactor, and are uncertain by about 15%. The largest misses, on diamond, are each for one mechanism. ", "In 94 random steps of this kind, a second search with two to four times the tries found a path more than 0.1 eV lower, or one with no barrier, in 6, where barriers averaged 1.0 eV. Six slower ones hadn't ended, and neither search can find a mechanism that wasn't among its routes.", "On our structures, mostly of non-metals, VASP's single points repeated 133 of r²SCAN+rVV10's barriers to 0.008 eV on average (1% of their mean size), and 159 reaction energies to 0.012 eV (1%). A finer k-mesh moved such values by under 0.01 eV on average (under 1%), and by 0.17 eV at most.", "Energies are electronic ones, extrapolated to no smearing, with no zero-point, thermal or entropy terms and no spin–orbit coupling. They hold for this slab and coverage, and the slab's size wasn't varied for this case."], "doubts": ["Some of these results are doubtful; see the notes after them."], "reacting_bonds": {"site_and_mechanism": "the two groups join and leave", "bonds_to_form": ["C104–H103"], "bonds_to_break": ["Ga4–C104", "As13–H103"]}, "outcome": "One saddle was found on the path.", "values": [{"quantity": "barrier", "definition": "The energy of the saddle less that of the surface before the step. The path itself starts 0.43 eV above the latter, and no barrier between those two was calculated.", "eV": {"r²SCAN+rVV10": 1.42, "HSE06-D3(BJ)": 1.48, "rev-vdW-DF2": 1.29, "RPBE": 1.4, "ωB97M-V": 1.69}, "agreement": "The slab's 4 methods with dispersion span 0.40 eV, or 28% of r²SCAN+rVV10's value.", "zero_point_term_to_add_eV": {"r²SCAN+rVV10": -0.07}}, {"quantity": "reverse barrier", "definition": "The energy of the saddle less that of the path's end.", "eV": {"r²SCAN+rVV10": 2.05, "HSE06-D3(BJ)": 2.13, "rev-vdW-DF2": 2.07, "RPBE": 2.28, "ωB97M-V": 2.34}, "agreement": "The slab's 4 methods with dispersion span 0.29 eV, or 14% of r²SCAN+rVV10's value.", "zero_point_term_to_add_eV": {"r²SCAN+rVV10": -0.16}}, {"quantity": "reaction energy", "definition": "The energy of the products apart less that of the surface before the step. It's negative where the step releases energy. The surface after is the lowest of 2 relaxed forms.", "eV": {"r²SCAN+rVV10": -0.39, "HSE06-D3(BJ)": -0.36, "rev-vdW-DF2": -0.59, "RPBE": -1.02, "ωB97M-V": -0.38}, "agreement": "The slab's 4 methods with dispersion agree on the sign, and span 0.23 eV, or 59% of r²SCAN+rVV10's value. RPBE, without dispersion, has the same sign as r²SCAN+rVV10.", "zero_point_term_to_add_eV": {"r²SCAN+rVV10": 0.07}}, {"quantity": "reaction energy before anything leaves", "definition": "The energy of the path's end less that of the surface before the step.", "eV": {"r²SCAN+rVV10": -0.63, "HSE06-D3(BJ)": -0.65, "rev-vdW-DF2": -0.78, "RPBE": -0.87, "ωB97M-V": -0.65}, "agreement": "The slab's 4 methods with dispersion agree on the sign, and span 0.15 eV, or 24% of r²SCAN+rVV10's value. RPBE, without dispersion, has the same sign as r²SCAN+rVV10.", "zero_point_term_to_add_eV": {"r²SCAN+rVV10": 0.09}}, {"quantity": "desorption energy of what leaves", "definition": "The energy of the products apart less that of the path's end. It includes the surface's relaxation afterwards, and no barrier to it was searched for.", "eV": {"r²SCAN+rVV10": 0.24, "HSE06-D3(BJ)": 0.29, "rev-vdW-DF2": 0.19, "RPBE": -0.14, "ωB97M-V": 0.28}, "agreement": "The slab's 4 methods with dispersion agree on the sign, and span 0.10 eV, or 42% of r²SCAN+rVV10's value. RPBE, without dispersion, has the opposite sign to r²SCAN+rVV10.", "zero_point_term_to_add_eV": {"r²SCAN+rVV10": -0.03}}], "rate_constants": {"about": "log₁₀ of rates in s⁻¹ over one saddle at one site, by harmonic transition-state theory. Each takes its method's energies, and r²SCAN+rVV10's quantum vibrations of the atoms that the zero-point terms cover, with those under 50 cm⁻¹ raised to that. The spread is that of the methods with dispersion. It isn't the whole error, since tunnelling, other paths, anharmonic motion and the other atoms' entropy are left out. None is given where a barrier is too low for the theory, or from a molecule that the method binds by under 3kT. They haven't been checked against measurements, and aren't rates of growth or etching.", "tables": [{"of": "From the surface before the step over the saddle.", "rates": [{"celsius": 400, "log10_per_second": {"r²SCAN+rVV10": 2.8, "HSE06-D3(BJ)": 2.4, "rev-vdW-DF2": 3.8, "RPBE": 3.0, "ωB97M-V": 0.8}, "spread_in_decades": 3.0}, {"celsius": 550, "log10_per_second": {"r²SCAN+rVV10": 4.7, "HSE06-D3(BJ)": 4.3, "rev-vdW-DF2": 5.5, "RPBE": 4.8, "ωB97M-V": 3.1}, "spread_in_decades": 2.4}, {"celsius": 700, "log10_per_second": {"r²SCAN+rVV10": 6.0, "HSE06-D3(BJ)": 5.7, "rev-vdW-DF2": 6.7, "RPBE": 6.1, "ωB97M-V": 4.6}, "spread_in_decades": 2.1}]}, {"of": "Backwards from the path's end over the saddle. The molecule can desorb instead, so this doesn't rank gases by how readily they react.", "rates": [{"celsius": 400, "log10_per_second": {"r²SCAN+rVV10": -2.5, "HSE06-D3(BJ)": -3.1, "rev-vdW-DF2": null, "RPBE": null, "ωB97M-V": -4.7}}, {"celsius": 550, "log10_per_second": {"r²SCAN+rVV10": null, "HSE06-D3(BJ)": -0.4, "rev-vdW-DF2": null, "RPBE": null, "ωB97M-V": -1.7}}, {"celsius": 700, "log10_per_second": {"r²SCAN+rVV10": null, "HSE06-D3(BJ)": 1.5, "rev-vdW-DF2": null, "RPBE": null, "ωB97M-V": null}}]}]}, "states": {"about": "All of these are r²SCAN+rVV10's, unless a key names another method. An atom's number is its place in the cell, and a bonded neighbour is any atom within about 1.3 times the sum of the covalent radii, which at a saddle can be a mere contact. Energies count from the surface before the step, with any arriving gas far away. An imaginary wavenumber is from DFT's curvature along a direction that the optimiser's model gave, so its size is a lower limit. A slab's gap and edges are those of the whole thin slab at its k-points, surface states and underside included, so they aren't the material's own. Those points omit Γ, so they can overstate even the slab's gap, and serve only to compare states. Where a molecule has no bound empty level, its LUMO is a state of its box. The dipole is the whole cell's, and is positive where its positive end is on top.", "in_order": [{"state": "the surface before the step", "is": "a minimum", "energy_eV": 0.0, "lengths_Å": {"C104–H103": 4.07, "Ga4–C104": 1.98, "As13–H103": 1.51}, "bonded_neighbours_Å": {"Ga4": "C104 1.98, As17 2.45, As13 2.49, As14 2.51", "As13": "H103 1.51, Ga3 2.40, Ga25 2.46, Ga4 2.49", "H103": "As13 1.51", "C104": "H109 1.09, H110 1.09, C105 1.53, Ga4 1.98"}, "bader_charges_e": {"Ga4": 0.92, "As13": -0.33, "H103": -0.17, "C104": -0.32}, "gap_eV": {"r²SCAN+rVV10": 1.32, "HSE06-D3(BJ)": 1.69}, "band_edges_from_the_vacuum_eV": {"r²SCAN+rVV10": {"highest_filled": -4.53, "lowest_empty": -3.2}, "HSE06-D3(BJ)": {"highest_filled": -4.67, "lowest_empty": -2.98}}, "dipole_e_Å": 0.04}, {"state": "the path's start", "is": "a minimum", "energy_eV": 0.43, "lengths_Å": {"C104–H103": 3.12, "Ga4–C104": 1.97, "As13–H103": 1.6}, "other_bonds_since_the_reactants": "Ga4–H103 formed, and Ga4–As13 parted"}, {"state": "the saddle", "is": "a saddle", "energy_eV": 1.42, "lengths_Å": {"C104–H103": 1.65, "Ga4–C104": 2.16, "As13–H103": 1.77}, "angles_deg": {"Ga4–C104–H103": 51, "As13–H103–C104": 175}, "imaginary_wavenumber_per_cm": 967, "bonded_neighbours_Å": {"Ga4": "H103 1.71, C104 2.16, As17 2.40, As14 2.46, As13 2.71", "As13": "H103 1.77, Ga3 2.39, Ga25 2.49, Ga4 2.71", "H103": "Ga4 1.71, As13 1.77", "C104": "H110 1.09, H109 1.10, C105 1.52, Ga4 2.16"}, "bader_charges_e": {"Ga4": 0.82, "As13": -0.49, "H103": -0.03, "C104": -0.32}, "gap_eV": {"r²SCAN+rVV10": 1.36, "HSE06-D3(BJ)": 1.72}, "dipole_e_Å": 0.16}, {"state": "the path's end", "is": "a minimum", "energy_eV": -0.63, "lengths_Å": {"C104–H103": 1.1, "Ga4–C104": 3.35, "As13–H103": 3.33}, "bonded_neighbours_Å": {"Ga4": "As13 2.40, As17 2.40, As14 2.49", "As13": "Ga3 2.40, Ga4 2.40, Ga25 2.49", "H103": "C104 1.10", "C104": "H110 1.09, H109 1.09, H103 1.10, C105 1.52"}, "bader_charges_e": {"Ga4": 0.65, "As13": -0.56, "H103": -0.03, "C104": 0.04}, "gap_eV": {"r²SCAN+rVV10": 1.34, "HSE06-D3(BJ)": 1.69}, "dipole_e_Å": 0.12}, {"state": "the surface after the step", "is": "a minimum", "bonded_neighbours_Å": {"Ga4": "As13 2.40, As17 2.40, As14 2.49", "As13": "Ga4 2.40, Ga3 2.40, Ga25 2.50"}, "bader_charges_e": {"Ga4": 0.63, "As13": -0.56}, "gap_eV": {"r²SCAN+rVV10": 1.33, "HSE06-D3(BJ)": 1.68}, "band_edges_from_the_vacuum_eV": {"r²SCAN+rVV10": {"highest_filled": -4.57, "lowest_empty": -3.23}, "HSE06-D3(BJ)": {"highest_filled": -4.68, "lowest_empty": -2.99}}, "dipole_e_Å": 0.04}, {"state": "the leaving gas", "is": "a molecule of C₂H₆", "lengths_Å": {"C104–H103": 1.09}, "bonded_neighbours_Å": {"H103": "C104 1.09", "C104": "H103 1.09, H110 1.09, H109 1.09, C105 1.52"}, "bader_charges_e": {"H103": -0.02, "C104": 0.06}, "homo_lumo_gap_eV": {"r²SCAN+rVV10": 8.36, "HSE06-D3(BJ)": 8.75}}]}, "structures": {"about": "Positions in Å of the reacting groups and the atoms that hold them, with the vacuum along +z. The slab is periodic in its plane, so two bonded atoms may be printed a cell apart. The minima and saddles are r²SCAN+rVV10's.", "the path's start": "Ga3 12.65 2.08 17.43; Ga4 9.10 4.42 18.23; As13 10.27 1.79 17.36; As14 6.85 4.03 17.29; As17 10.24 6.39 17.39; Ga25 10.38 1.94 14.87; H103 10.27 3.38 17.22; C104 9.29 3.94 20.13; C105 10.73 4.04 20.63; H106 10.81 3.81 21.69; H107 11.38 3.35 20.10; H108 11.13 5.05 20.48; H109 8.63 4.62 20.68; H110 8.89 2.93 20.27", "the saddle": "Ga3 12.63 2.12 17.45; Ga4 9.27 4.12 17.78; As13 10.29 1.64 17.37; As14 6.87 3.97 17.26; As17 10.26 6.27 17.38; Ga25 10.34 2.02 14.90; H103 9.74 2.73 18.65; C104 9.35 3.73 19.91; C105 10.72 3.91 20.52; H106 10.69 3.88 21.61; H107 11.41 3.12 20.19; H108 11.17 4.86 20.23; H109 8.69 4.58 20.14; H110 8.83 2.84 20.27", "the path's end": "Ga3 12.59 2.15 17.44; Ga4 9.39 3.99 17.45; As13 10.23 1.74 17.40; As14 6.91 4.00 17.29; As17 10.23 6.24 17.41; Ga25 10.36 1.97 14.92; H103 9.10 3.21 20.16; C104 9.59 3.95 20.79; C105 11.10 3.74 20.83; H106 11.59 4.46 21.48; H107 11.35 2.74 21.18; H108 11.54 3.85 19.83; H109 9.34 4.95 20.42; H110 9.16 3.86 21.79"}, "notes_on_the_results": {"doubts": ["The path's start lies 0.43 eV above the surface before the step. No path up to it was converged, so a higher saddle may lie there."]}, "run_times": ["relaxations with the learned potential PET-MAD and D3(BJ) (110 atoms): 41 s on 8 vCPUs (AMD EPYC).", "search for the step's paths with the learned potential PET-MAD and D3(BJ) (110 atoms): 1,629 s on 16 vCPUs (AMD EPYC).", "r²SCAN+rVV10 relaxation in our DFT code, with the learned potential PET-MAD choosing the steps, 3 runs (102 to 110 atoms): 279 to 518 s each on 16 vCPUs (Intel Xeon).", "r²SCAN+rVV10 single point in our DFT code, with a search for lower electronic states, 7 runs (102 to 110 atoms): 351 to 2,315 s each on 16 vCPUs (AMD EPYC, Intel Xeon).", "r²SCAN+rVV10 search for saddles and their ends in our DFT code, with the learned potential PET-MAD choosing the steps (110 atoms): 4,395 s on 16 vCPUs (Intel Xeon).", "r²SCAN+rVV10 relaxation of a molecule in our DFT code, with the learned potential PET-MAD choosing the steps (8 atoms): 28 s on 8 vCPUs (AMD EPYC).", "r²SCAN+rVV10 single point of a molecule in our DFT code, with a search for lower electronic states (8 atoms): 28 s on 8 vCPUs (AMD EPYC 9755).", "rev-vdW-DF2 single point of a molecule in our DFT code, with a search for lower electronic states (8 atoms): 14 s on 8 vCPUs (AMD EPYC 9755).", "RPBE single point of a molecule in our DFT code, with a search for lower electronic states (8 atoms): 8 s on 8 vCPUs (AMD EPYC 9755).", "HSE06-D3(BJ) single point of a molecule in our DFT code, with a search for lower electronic states (8 atoms): 22 s on 8 vCPUs (AMD EPYC).", "ωB97M-V single point of a molecule in our DFT code, with a search for lower electronic states (8 atoms): 49 s on 8 vCPUs (AMD EPYC).", "rev-vdW-DF2 single point in our DFT code, with a search for lower electronic states (110 atoms): 221 s on 16 vCPUs (AMD EPYC).", "RPBE single point in our DFT code, with a search for lower electronic states (110 atoms): 207 s on 16 vCPUs (AMD EPYC).", "HSE06-D3(BJ) single point in our DFT code, with a search for lower electronic states (110 atoms): 38 s on one H100.", "ωB97M-V single point in our DFT code, with a search for lower electronic states (110 atoms): 129 s on one H100.", "rev-vdW-DF2 single points on 3 structures in our DFT code, with a search for lower electronic states (110 atoms): 1,203 s on 16 vCPUs (AMD EPYC).", "RPBE single points on 3 structures in our DFT code, with a search for lower electronic states (110 atoms): 1,394 s on 16 vCPUs (Intel Xeon).", "HSE06-D3(BJ) single points on 3 structures in our DFT code, with a search for lower electronic states (110 atoms): 122 s on one H100.", "ωB97M-V single points on 3 structures in our DFT code, with a search for lower electronic states (110 atoms): 364 s on one H100.", "r²SCAN+rVV10 force constants by finite differences in our DFT code, 4 runs (102 to 110 atoms): 1,520 to 9,420 s each on 16 vCPUs (AMD EPYC, Intel Xeon).", "r²SCAN+rVV10 force constants by finite differences in our DFT code (8 atoms): 157 s on 8 vCPUs (AMD EPYC 9755)."]}